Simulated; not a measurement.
{"fragment": "cyclo[CH2CH2CH2CHCHCH]", "formula": "C6H9", "face": "Al₃Ti(110)", "about": "Part of a network of reactions for the thermal atomic layer deposition of Al3Ti on itself. The slab was cut from the crystal at rev-vdW-DF2's lattice (a = 3.833, c = 8.610 Å), and is 8.1 Å thick, with its lowest 57% of atoms held and Al outermost. In rev-vdW-DF2 it had the lowest surface energy of 23 endings of 9 low-index faces that aren't polar, each in its smallest cell, at chemical potentials midway between those of the film's equilibria with its two neighbouring solids. In rev-vdW-DF2's tests of this slab with Cl, CO and an adatom, a finer k-mesh than the energies' moved an energy of adsorption by up to 0.03 eV (1.9%), a wider cell (where the site was the same) by 0.007 eV (0.5%), and more held layers by 0.07 eV (4.5%), where the percentages are of those energies' mean size.", "method": "Plane-wave PAW DFT. rev-vdW-DF2 made the structures and vibrations, from starts that learned potentials proposed, and r²SCAN+rVV10, optB88-vdW and RPBE are single points on those structures. optB88-vdW is close kin to rev-vdW-DF2, so their agreement shows little, and RPBE has no dispersion, so it binds large fragments too weakly. A star marks what is adsorbed. Each fragment is alone in its cell on a clean face, where a film that grows is crowded and rough. Energies are electronic, with no zero-point energy unless they say so. The slab is Al66Ti18, with its lowest 48 atoms held, in a cell of 1.40 nm² by 25 Å, with a dipole correction. Its k-mesh is 2×2 shifted for structures and 3×3 shifted for energies, which are extrapolated from a Gaussian smearing of 0.2 eV. Each energy had a search for lower electronic states. rev-vdW-DF2's also tested for a magnet, and the other methods have spin only where it found one. Free molecules and solids were relaxed in rev-vdW-DF2 too, in cells and meshes of their own, and each method has one cutoff for them and the slab. Atoms count as bonded within 1.22 times the sum of their covalent radii plus 0.1 Å, and hollows of different stacking aren't told apart. Wavenumbers are with the slab held still, so by the reduced mass the stretch of a bond to one of its atoms is too low, by up to about half where that atom is much the lighter.", "search": "The learned potential PET-MAD relaxed 112 starts, which were made by docking it at random sites. It then tried 96 changes to the lowest. Another learned potential relaxed 144 more starts. DFT relaxed 5 of the proposed structures.", "known_errors": ["Against 9 binding energies of H, O and small molecules on Ru, Rh and Ir, derived from measurements, the mean absolute error was 0.33 eV (29% of the mean size) in rev-vdW-DF2, 0.49 (43%) in r²SCAN+rVV10, 0.33 (29%) in optB88-vdW and 0.29 (25%) in RPBE. In rev-vdW-DF2, all of them were too strong. RPBE's error is mostly that of NH₃ and two alkanes, which it binds too weakly or not at all. In rev-vdW-DF2, 7 differences between them of over 0.2 eV (0.61 on average) were 25% off, and 100% had the right sign. So rev-vdW-DF2 missed our pass mark (0.2 eV and 25%, with differences under 50% off and 85% right in sign). Trends between faces are barely tested. No measured case had a halogen, a precursor or a large ligand, or was on Mo or a compound.", "A random 75 early fragments were searched again, about three times as hard and from another seed. In rev-vdW-DF2 that found a state over 0.1 eV lower (3% of a mean formation energy) in 6 of them, by at most 0.8 eV. The larger ones among them had had about 50 to 65 starts on PET-MAD, where later ones have 112."], "first_starts_that_became_something_else_on_PET-MAD": {"[CH]1[CH]2[CH2][CH2][CH2][CH]12*": 5}, "formation_energy_eV": {"reaction": "6 CH4(g) → cyclo[CH2CH2CH2CHCHCH]* + 7.5 H2(g)", "rev-vdW-DF2": 4.95, "r²SCAN+rVV10": 5.69, "optB88-vdW": 4.87, "RPBE": 6.62, "range": "1.75 eV, 32% of their mean size (0.82 eV without RPBE)", "signs": "agree"}, "in_rev-vdW-DF2": {"bonded": "C to 1 Al (×2)", "bonds_to_the_slab_Å": {"C3–Al(s)": [2.21], "C14–Al(s)": [2.21]}, "own_bonds_Å": {"C1–C3": 1.41, "C3–C5": 1.53, "C5–C8": 1.53, "C8–C11": 1.53, "C1–C14": 1.41, "C11–C14": 1.53}, "bader_charge_e": -0.81, "bader_charges_e": {"C1": -0.09, "C3": -0.42, "C5": 0.04, "C8": 0.05, "C11": 0.04, "C14": -0.42}, "work_function_eV": {"clean": 4.3, "with_it": 4.0}, "largest_move_of_a_slab_atom_Å": 0.16, "wavenumbers_cm-1": "55 59 86 127 140 225 283 292 430 487 536 697 730 784 814 816 880 914 945 982 1027 1041 1098 1114 1160 1180 1250 1291 1303 1306 1327 1377 1412 1426 1437 1466 2874 2875 2926 2961 2962 2974 3015 3023 3036", "poses_and_their_eV_above_it_on_the_structures_mesh": [["C to 1 Al (×2)", 0.0], ["C to 1 Al (×2)", 0.02], ["C to 1 Al (×2)", 0.29]], "structure_Å": "C1 0.00 0.00 2.34; H2 0.00 1.09 2.22; C3 -1.24 -0.67 2.35; H4 -2.11 -0.03 2.58; C5 -1.27 -2.09 2.91; H6 -1.34 -2.85 2.11; H7 -2.17 -2.22 3.53; C8 0.00 -2.39 3.73; H9 0.00 -1.76 4.64; H10 -0.01 -3.44 4.06; C11 1.26 -2.10 2.91; H12 2.16 -2.23 3.53; H13 1.33 -2.85 2.11; C14 1.24 -0.67 2.36; H15 2.11 -0.04 2.58; Al(s) -1.40 -0.68 0.15; Al(s) 1.40 -0.68 0.16"}, "run_times": ["a search for a fragment's poses with the learned potential PET-MAD (99 atoms): 758 s on 16 vCPUs (AMD EPYC).", "relaxations with a learned potential, and not DFT (99 atoms): 27 s on one shared H100.", "rev-vdW-DF2 relaxation of a slab, 6 runs (84 to 99 atoms): 22 to 431 s each on 16 vCPUs (AMD EPYC, Intel Xeon).", "rev-vdW-DF2 single point on a slab, with a search for lower electronic states, 3 runs (84 to 99 atoms): 16 to 289 s each on 16 vCPUs (AMD EPYC).", "r²SCAN+rVV10 single point on a slab, with a search for lower electronic states, 2 runs (84 to 99 atoms): 87 to 222 s each on 16 vCPUs (AMD EPYC, Intel Xeon).", "optB88-vdW single point on a slab, with a search for lower electronic states, 2 runs (84 to 99 atoms): 23 to 46 s each on 16 vCPUs (AMD EPYC).", "RPBE single point on a slab, with a search for lower electronic states, 2 runs (84 to 99 atoms): 21 to 346 s each on 16 vCPUs (AMD EPYC, Intel Xeon).", "rev-vdW-DF2 force constants of an adsorbate by finite differences in the DFT code, 3 runs (99 atoms): 347 to 501 s each on 16 vCPUs (AMD EPYC)."]}